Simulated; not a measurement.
{"formula": "MgZnSe2", "space_group": "Pmn2_1", "property": "point defect", "of": {"defect": "interstitial H"}, "method": {"name": "DD-RSH-CAM supercell at one k-point, with the atoms held where r²SCAN+rVV10 left them after a search in PBEsol, and corrected for its size", "program": "VASP 6.6.1, with our DFT code for the band gap and the permittivities, and pydefect 0.10.1 for the correction", "known_error": "Hydrogen's levels were 0.13 eV from measured ones on average in eight semiconductors."}, "notes": ["Charges from +1 to −1 were calculated, in a supercell of 48 atoms whose images lie 10.0 Å apart. There, at one mean-value k-point, away from Γ, VASP relaxed twelve defect structures with PBEsol, and then, with r²SCAN+rVV10, the best at each charge that the defect held. A relaxation stops, often at its first step in the second functional, once it is predicted to gain under 4 meV more in the first or 8 meV in the second, and that gain is counted. One that runs out of steps may have up to 50 meV left. The size correction (after Kumagai and Oba) uses a static permittivity of 7.8 to 8.0 by axis.", "VASP then ran DD-RSH-CAM on four of the defect's structures and on the perfect cell, with the atoms held. Those are the states that were stable in r²SCAN or might become so, and the hybrid hasn't tested any other charge. The valence-band top is the perfect cell's highest level, moved by r²SCAN's step from its k-point to the true top, and the gap of 3.8 eV is DD-RSH-CAM's by our DFT code. DD-RSH-CAM's share of exact exchange falls from 100% at short range to 19% at long range, which is the inverse of the crystal's electronic permittivity, and is half way between at 0.4 Å.", "Only its likeliest places were calculated, so a lower one may have been missed. Only the nearest neighbours are listed, so longer bonds may be left out.", "The remaining notes are on the crystal's structure and ground state.", "The gap in r²SCAN+rVV10 is typically 20 to 30% too narrow, by our tests."], "caution": "Some of these results are doubtful; see the notes after them.", "values": {"host_band_gap_eV": 3.77, "stable_charges": [1, -1], "transition_levels": [{"charges": "+1/-1", "above_valence_band_eV": 2.22, "below_conduction_band_eV": 1.55}]}, "structure": {"cell": {"a": 4.08, "b": 8.203, "c": 5.783}, "sites": [["Mg", "2a", 0, 0.1315, 0], ["Zn", "2a", 0, 0.6188, 0.004], ["Se", "2a", 0, 0.3832, 0.264], ["Se", "2a", 0, 0.8679, 0.2374]], "relaxed_in": "r²SCAN+rVV10", "starting_structure": "a calculated one from the Alexandria database"}, "ground_state": {"method": "r²SCAN+rVV10", "program": "our DFT code", "energy_above_hull_meV_per_atom": 25, "magnetic_order": "none"}, "notes_on_the_results": {"notes": ["As the Fermi level rises through the gap, the defect's charge goes from +1 to −1. (+1/−1) lies 2.22 eV above the valence-band top and 1.55 eV below the conduction-band bottom. It takes more than one electron at once (negative U), and there the charge 0 lies 0.64 eV higher.", "Counting from the valence-band top, the study from r²SCAN+rVV10's energies, in HSE06's gap of 3.0 eV, has (+1/−1) at 1.64 eV. That puts (+1/−1) 1.34 eV below HSE06's conduction-band bottom.", "At a charge of +1, it has 1 Se at 1.49 Å, and one Zn atom has moved 0.7 Å away from it. At a charge of −1, it has 3 Mg at 1.97 to 2.05 Å.", "Another form of this crystal is 1 meV per atom lower, so this one may be unstable to a distortion that this supercell can't hold."]}, "run_times": {"this_property": ["Our DFT code, r²SCAN DFPT permittivity and Born charges with their ground state (8 atoms, 80 k-points, 350-point k-mesh for the density and further k-points of its own for the field's response): 69 s on 16 vCPUs (Intel Xeon).", "Our DFT code, RPA@r²SCAN dielectric matrix at one q-point with its ground state (8 atoms, 4 k-points, 807 empty bands, 150 eV screening cutoff): 28 s on 16 vCPUs (Intel Xeon).", "Our DFT code, DD-RSH-CAM single point (8 atoms, 64 k-points): 44 s on 16 vCPUs (Intel Xeon).", "Our DFT code, r²SCAN single point, 2 runs (8 atoms): 10 s (48 k-points) and 13 s (210 k-points) on 4 vCPUs.", "Our DFT code, r²SCAN single point with band energies, 3 runs (8 atoms): from 6 s (48 k-points, bands at 4 k-points) to 13 s (48 k-points, bands at 87 k-points) on 4 vCPUs (AMD EPYC), summing to 26 s.", "Our DFT code, HSE06 single point (8 atoms, 64 k-points): 44 s on 16 vCPUs (Intel Xeon).", "Our DFT code, r²SCAN DFPT Γ-point phonons, permittivity and Born charges with their ground state (8 atoms, 80 k-points, 350-point k-mesh for the density and further k-points of its own for the field's response): 2.2 min on 4 vCPUs (AMD EPYC 9R45).", "pydefect, finite-size charge corrections, 19 runs: 2 to 3 s each on 4 vCPUs, summing to 42 s.", "Its runs, timed or not, include those on the perfect crystal, and the semilocal search for the defect's structures."]}}